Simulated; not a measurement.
{"case": "B in place of Si at the interface of NiSi(010) on Si(001)", "method": "The results below are calculated by density functional theory, and not measured. Each follows the name of its functional. The learned potential PET-MAD relaxed 247 starting structures. From its lowest, undistorted sites and displacements of the best, r²SCAN in our DFT code (PAW, 500 eV, Gaussian smearing of 0.1 eV) relaxed 30 to 0.02 eV/Å on a shifted 3×3 k-mesh, and gave the listed sites' values on 6×6. The slab has a dipole correction. Its two ends are held, at the distance that PET-MAD's relaxation or else the clean cell gave, unless r²SCAN's stress across it was over 0.3 GPa and so reset that. HSE06, also in our DFT code, ran on the whole cell at r²SCAN's structures. Its value is its difference from r²SCAN on 4×4, added to r²SCAN's. Taking that on 3×3 instead moves the energies and shifts that are given by up to 0.05 eV. For 4 of HSE06's sites our DFT code warned that a state with a gap or unpaired electrons might lie lower, which wasn't pursued. Band edges are the bulk crystal's in the same functional, placed in the cell by the potential at its atoms. For the lower density, only each region's lowest site, and any undistorted rival of a distorted one, were relaxed again by r²SCAN in a wider cell, with spin where they had it and values on 3×3. The meshes leave a change of under about 0.03 eV between the densities unresolved. A site has spin only where a moment is given. Nothing has spin–orbit coupling.", "check_against_measurements": "This method failed its check against measurements: r²SCAN missed 14 segregation and partition energies at silicides and germanides by 0.46 eV (root mean square), against 0.28 eV for guessing zero, though nearly all of those rest on one study each and about half weren't at equilibrium. Its shifts at the lowest site missed 22 measured changes in the effective barrier, mostly at unknown densities of dopant, by 0.26 eV, against 0.29 eV for guessing no change, and had the right sign for only 11 of the 15 that were 0.1 eV or more. No measurement tested the segregation energy from the semiconductor's interior, which site is lowest, the barriers themselves, or any value in HSE06 or at the lower density.", "numerical_checks": "In 24 cases at contacts, r²SCAN single points in VASP came within 0.08 eV of our DFT code's for one segregation energy each and any shift, and a finer k-mesh moved those by up to 0.04 eV. A longer search found no lower site for that energy but for a form of Se in Si that only a dense sheet can take. A slab thinner by a fifth moved four dopants' energies at one contact by up to 0.07 eV from the semiconductor's interior and 0.13 eV from the metal's.", "limits": "This is one ordered interface at 0 K, with one dopant atom in each cell. It has no steps, dislocations, vacancies, clusters or second phases, which can dominate a real sample, and nothing tests whether so much of the dopant would dissolve.", "interface": "Calculated figures here are r²SCAN's, unless another method is named. NiSi (MnP type, space group Pnma, with a = 5.11, b = 3.35 and c = 5.57 Å before straining) is laid with its (010) face on Si(001), and its [0 0 1] direction along the semiconductor's [1 0 0]. The semiconductor has r²SCAN's own lattice, and the contact is strained to fit it, by −2.2% along that direction and +6.6% across it. This orientation was picked because it fits a small cell, and needn't be the one in which a real film grows. The Si ends in a plane of 4 Si. The next plane has 2 Si, and the one over it 4 Ni and 4 Si. At the interface, 2 Si lie off the contact's own sites, and are counted with it. The bonds from the semiconductor to the contact, up to 1.2 times the sum of the covalent radii, are 6 Si–Ni of 2.38 to 2.42 Å and 4 Si–Si of 2.37 to 2.39 Å. The slab has 29 Å of the semiconductor under 16 Å of the contact. The contact's far face is held on the strained crystal's sites, and is bare. Hydrogen closes every bond of the semiconductor's far face. The learned potential PET-MAD searched over where each crystal ends and how the two lie, with single atoms of Ni and Si added or removed, and r²SCAN relaxed 10 of its lowest structures. The lowest of those was taken. Short anneals with that potential then found no lower arrangement of the same atoms. The search may have missed a lower structure, and kept only abrupt ones, so any mixing or further reaction of the two crystals is left out. The structure wasn't compared with a measured one.", "definitions": "The segregation energy is that of the cell with B on the lowest site found at the interface, less that with it on the lowest found in one side's interior, both in place of Si. It is negative where the dopant prefers the interface, which reaches from about 3.8 Å under the boundary to 4.1 Å over it. The boundary is the height at which Si, below, meets NiSi. The energies in sites count from that lowest site at the interface. Every cell is neutral and has one dopant, so in an interior too the dopants form a sheet. Its carriers can pass to the other side, 1 to 2 nm away, so that reference isn't a bulk crystal's at a set Fermi level. The shift is the doped cell's barrier for electrons less the clean cell's, from the electrostatic potential at the deep atoms of each side, so that it includes any band bending in the first 1 to 2 nm. The barrier for holes changes by as much the other way. A barrier lies between the Fermi level and a band edge of bulk Si, and is negative where the Fermi level is in that band. B was also tried in place of Ni or as an interstitial, with DFT only where the potential put that near the lowest. Sites that replace different atoms are compared at the chemical potentials that the crystals Si and NiSi set.", "warnings": ["Some of these results are doubtful; see the notes after them."], "dopant_density_in_1e14_per_cm2": 1.69, "segregation_energy_eV": {"from the interior of Si": {"r2SCAN": -1.14, "HSE06": -1.28}, "from the interior of NiSi": {"r2SCAN": -1.42, "HSE06": -1.48}}, "electron_barrier_shift_eV": {"r2SCAN": 0.11, "HSE06": 0.12}, "lowest_site_at_the_interface": {"relaxed_in": "r2SCAN", "place": "the first atomic layer of NiSi", "sort": "in place of Si", "height_over_the_boundary_A": 0.7, "neighbours": "4 Si at 1.99 to 2.18 Å and 1 Ni at 2.14 Å", "replaces_atom": 103}, "partition_energy_eV": {"inside NiSi less inside Si": {"r2SCAN": 0.28, "HSE06": 0.2}}, "barriers_eV": {"r2SCAN": {"clean": {"for electrons": 0.51, "for holes": 0.27}, "doped": {"for electrons": 0.62, "for holes": 0.16}}, "HSE06": {"clean": {"for electrons": 0.69, "for holes": 0.46}, "doped": {"for electrons": 0.81, "for holes": 0.34}}}, "at_a_lower_density_in_r2SCAN": {"dopant_density_in_1e14_per_cm2": 0.84, "segregation_energy_eV": {"from the interior of Si": -1.07, "from the interior of NiSi": -1.47}, "electron_barrier_shift_eV": 0.05, "neighbours_at_the_interface": "4 Si at 1.99 to 2.18 Å and 1 Ni at 2.14 Å"}, "sites": [{"relaxed_in": "r2SCAN", "place": "the interior of Si", "sort": "in place of Si", "height_over_the_boundary_A": -15.3, "neighbours": "4 Si at 2.09 Å", "replaces_atom": 43, "counts_as_the_interface": false, "energy_eV": {"r2SCAN": 1.14, "HSE06": 1.28}, "raises_the_upper_ends_levels_against_the_lowers_by_eV": {"r2SCAN": -0.35}}, {"relaxed_in": "r2SCAN", "place": "the seventh atomic layer of Si", "sort": "in place of Si", "height_over_the_boundary_A": -8.5, "neighbours": "4 Si at 2.09 to 2.10 Å", "replaces_atom": 48, "counts_as_the_interface": false, "energy_eV": {"r2SCAN": 1.06}, "raises_the_upper_ends_levels_against_the_lowers_by_eV": {"r2SCAN": -0.27}}, {"relaxed_in": "r2SCAN", "place": "the third atomic layer of Si", "sort": "in place of Si", "height_over_the_boundary_A": -3.1, "neighbours": "4 Si at 2.07 to 2.12 Å", "replaces_atom": 79, "counts_as_the_interface": true, "energy_eV": {"r2SCAN": 0.76, "HSE06": 0.76}, "electron_barrier_shift_eV": {"r2SCAN": 0.3, "HSE06": 0.46}}, {"relaxed_in": "r2SCAN", "place": "the first atomic layer of Si", "sort": "in place of Si", "height_over_the_boundary_A": -0.5, "neighbours": "3 Si at 1.99 to 2.08 Å and 1 Ni at 2.24 Å", "replaces_atom": 86, "moved_off_that_site_A": 0.4, "counts_as_the_interface": true, "energy_eV": {"r2SCAN": 1.01}, "electron_barrier_shift_eV": {"r2SCAN": 0.14}}, {"relaxed_in": "r2SCAN", "place": "the first atomic layer of NiSi", "sort": "in place of Si", "height_over_the_boundary_A": 0.7, "neighbours": "4 Si at 1.99 to 2.18 Å and 1 Ni at 2.14 Å", "replaces_atom": 103, "counts_as_the_interface": true, "energy_eV": {"r2SCAN": 0.0, "HSE06": 0.0}, "electron_barrier_shift_eV": {"r2SCAN": 0.11, "HSE06": 0.12}}, {"relaxed_in": "r2SCAN", "place": "the second atomic layer of NiSi", "sort": "in place of Si", "height_over_the_boundary_A": 2.0, "neighbours": "1 Si at 2.02 Å and 4 Ni at 2.09 to 2.20 Å", "replaces_atom": 94, "counts_as_the_interface": true, "energy_eV": {"r2SCAN": 0.57}, "electron_barrier_shift_eV": {"r2SCAN": 0.05}}, {"relaxed_in": "r2SCAN", "place": "the second atomic layer of NiSi", "sort": "in place of Si", "height_over_the_boundary_A": 2.1, "neighbours": "4 Ni at 2.06 to 2.15 Å and 2 Si at 2.18 to 2.21 Å", "replaces_atom": 91, "moved_off_that_site_A": 0.4, "counts_as_the_interface": true, "energy_eV": {"r2SCAN": 0.63}, "electron_barrier_shift_eV": {"r2SCAN": 0.08}}, {"relaxed_in": "r2SCAN", "place": "the interior of NiSi", "sort": "in place of Si", "height_over_the_boundary_A": 9.7, "neighbours": "6 Ni at 2.10 to 2.33 Å", "replaces_atom": 136, "counts_as_the_interface": false, "energy_eV": {"r2SCAN": 1.42, "HSE06": 1.48}}], "change_in_an_electrons_potential_energy": {"about": "In r²SCAN, with the dopant on that lowest site: the median over the other atoms in slices of 4 Å, against the deep atoms of Si.", "height_over_the_boundary_A": [-29, -26, -22, -18, -14, -10, -6, -2, 2, 6, 10, 14, 16], "eV": [0.0, 0.0, 0.0, 0.0, 0.0, 0.0, 0.01, 0.05, -0.07, -0.1, -0.11, -0.11, -0.11]}, "structures": {"about": "Cartesian positions in Å, both relaxed in r²SCAN. The doped one has the lowest site at the interface, and began from PET-MAD's relaxed structure. Atoms count from 1.", "cell": [[7.6993, 0.0, 0.0], [0.0, 7.6993, 0.0], [0.0, 0.0, 59.3897]], "boundary_z": 36.74, "held_atoms": [1, 2, 9, 10, 17, 18, 25, 26, 33, 34, 35, 36, 37, 38, 39, 40, 147, 148, 149, 150, 151, 152, 153, 154, 171, 172, 173, 174, 175, 176, 177, 178], "clean": ["Si 3.556 3.858 7.799", "Si 3.904 5.784 9.083", "Si 5.825 1.932 10.444", "Si 5.786 3.856 11.804", "Si 0.011 0.006 13.166", "Si 0.012 1.930 14.528", "Si 1.937 5.778 15.891", "Si 1.935 0.003 17.253", "Si 3.557 0.009 7.796", "Si 3.905 1.933 9.083", "Si 5.825 5.782 10.444", "Si 5.786 0.007 11.805", "Si 0.011 3.855 13.166", "Si 0.012 5.779 14.528", "Si 1.937 1.929 15.890", "Si 1.935 3.853 17.253", "Si 7.407 3.858 7.796", "Si 0.055 5.782 9.083", "Si 1.975 1.932 10.444", "Si 1.937 3.856 11.805", "Si 3.861 0.006 13.166", "Si 3.862 1.930 14.528", "Si 5.786 5.778 15.890", "Si 5.784 0.003 17.253", "Si 7.406 0.008 7.799", "Si 0.055 1.934 9.083", "Si 1.975 5.782 10.444", "Si 1.936 0.007 11.805", "Si 3.861 3.855 13.166", "Si 3.862 5.780 14.528", "Si 5.786 1.929 15.891", "Si 5.784 3.853 17.253", "H 2.082 3.857 7.602", "H 4.118 3.859 6.424", "H 2.084 0.009 7.591", "H 4.127 0.008 6.425", "H 0.279 3.859 6.425", "H 5.935 3.858 7.588", "H 5.932 0.008 7.600", "H 0.270 0.008 6.425", "Si 3.859 3.852 18.615", "Si 3.857 5.776 19.977", "Si 5.782 1.925 21.340", "Si 5.781 3.850 22.701", "Si 0.006 -0.002 24.063", "Si 0.001 1.922 25.426", "Si 1.928 5.769 26.794", "Si 1.928 0.003 28.147", "Si 3.855 3.844 29.509", "Si 3.859 0.002 18.615", "Si 3.858 1.926 19.977", "Si 5.782 5.775 21.338", "Si 5.780 -0.001 22.702", "Si 0.005 3.848 24.064", "Si 0.007 5.772 25.425", "Si 1.929 1.922 26.781", "Si 1.926 3.838 28.152", "Si 3.848 -0.007 29.513", "Si 0.009 3.852 18.615", "Si 0.008 5.776 19.977", "Si 1.932 1.925 21.338", "Si 1.931 3.848 22.702", "Si 3.855 -0.002 24.064", "Si 3.857 1.923 25.425", "Si 5.779 5.772 26.781", "Si 5.776 7.688 28.152", "Si -0.002 3.842 29.513", "Si 0.010 0.002 18.615", "Si 0.008 1.926 19.977", "Si 1.932 5.774 21.340", "Si 1.931 0.001 22.701", "Si 3.856 3.848 24.063", "Si 3.851 5.772 25.426", "Si 5.778 1.919 26.794", "Si 5.778 3.852 28.147", "Si 0.005 -0.005 29.509", "Si 3.829 5.765 30.875", "Si 5.771 1.904 32.279", "Si 5.777 3.892 33.576", "Si 0.016 0.007 34.948", "Si 7.343 1.905 36.366", "Si 3.870 1.921 30.871", "Si 5.776 5.771 32.189", "Si 5.762 7.633 33.616", "Si 7.671 3.826 34.983", "Si 0.278 5.784 36.328", "Ni 5.711 1.511 38.063", "Ni 5.641 5.404 40.013", "Ni 7.067 2.993 39.952", "Ni 7.149 6.713 38.418", "Si 4.907 7.123 38.496", "Si 7.265 0.743 39.878", "Si 0.269 5.192 39.936", "Si 5.413 3.681 38.493", "Ni 5.702 1.501 41.604", "Ni 5.645 5.414 43.167", "Ni 7.077 2.988 43.218", "Ni 7.123 6.811 41.546", "Si 4.842 7.041 41.595", "Si 7.313 0.703 43.198", "Si 0.212 5.178 43.202", "Si 5.453 3.766 41.587", "Si 5.757 5.413 37.058", "Si 7.679 1.916 30.875", "Si 1.922 5.754 32.279", "Si 1.927 0.042 33.577", "Si 3.866 3.857 34.947", "Si 3.494 5.755 36.365", "Si 0.021 5.770 30.871", "Si 1.927 1.921 32.189", "Si 1.912 3.784 33.616", "Si 3.821 7.676 34.983", "Si 4.127 1.934 36.328", "Ni 1.861 5.361 38.063", "Ni 1.791 1.555 40.013", "Ni 3.217 6.843 39.952", "Ni 3.299 2.863 38.418", "Si 1.058 3.274 38.496", "Si 3.416 4.592 39.878", "Si 4.119 1.342 39.936", "Si 1.563 7.531 38.493", "Ni 1.852 5.351 41.604", "Ni 1.795 1.564 43.167", "Ni 3.227 6.838 43.218", "Ni 3.274 2.961 41.546", "Si 0.992 3.191 41.595", "Si 3.464 4.552 43.198", "Si 4.061 1.329 43.202", "Si 1.604 7.615 41.587", "Si 1.907 1.563 37.058", "Ni 1.836 5.368 44.813", "Ni 1.794 1.559 46.457", "Ni 3.224 6.838 46.417", "Ni 3.272 2.939 44.824", "Si 1.011 3.174 44.820", "Si 3.465 4.565 46.432", "Si 4.068 1.321 46.430", "Si 1.603 7.654 44.816", "Ni 1.843 5.353 48.039", "Ni 1.795 1.554 49.633", "Ni 3.222 6.834 49.646", "Ni 3.274 2.944 48.051", "Si 0.991 3.185 48.040", "Si 3.461 4.565 49.681", "Si 4.069 1.315 49.676", "Si 1.602 7.620 48.042", "Ni 1.846 5.352 51.273", "Ni 1.801 1.547 52.890", "Ni 3.231 6.826 52.890", "Ni 3.276 2.932 51.273", "Si 1.002 3.167 51.273", "Si 3.466 4.553 52.890", "Si 4.075 1.312 52.890", "Si 1.611 7.626 51.273", "Ni 5.685 1.518 44.813", "Ni 5.644 5.409 46.457", "Ni 7.074 2.988 46.417", "Ni 7.122 6.789 44.824", "Si 4.860 7.024 44.820", "Si 7.315 0.715 46.432", "Si 0.219 5.170 46.430", "Si 5.453 3.804 44.816", "Ni 5.693 1.503 48.039", "Ni 5.645 5.404 49.633", "Ni 7.072 2.984 49.646", "Ni 7.124 6.794 48.051", "Si 4.840 7.035 48.040", "Si 7.311 0.716 49.681", "Si 0.220 5.164 49.676", "Si 5.452 3.770 48.042", "Ni 5.695 1.502 51.273", "Ni 5.651 5.397 52.890", "Ni 7.080 2.977 52.890", "Ni 7.125 6.782 51.273", "Si 4.851 7.017 51.273", "Si 7.315 0.703 52.890", "Si 0.225 5.162 52.890", "Si 5.460 3.776 51.273"], "doped": ["Si 3.556 3.858 7.929", "Si 3.904 5.784 9.213", "Si 5.825 1.929 10.572", "Si 5.783 3.853 11.931", "Si 0.008 0.000 13.292", "Si 0.008 1.923 14.652", "Si 1.932 5.769 16.013", "Si 1.929 -0.006 17.374", "Si 3.557 0.009 7.926", "Si 3.905 1.933 9.213", "Si 5.824 5.779 10.572", "Si 5.784 0.003 11.931", "Si 0.008 3.849 13.292", "Si 0.008 5.773 14.653", "Si 1.932 1.920 16.013", "Si 1.929 3.843 17.374", "Si 7.407 3.858 7.926", "Si 0.055 5.782 9.213", "Si 1.974 1.929 10.572", "Si 1.934 3.852 11.931", "Si 3.858 0.000 13.292", "Si 3.858 1.923 14.652", "Si 5.781 5.769 16.014", "Si 5.778 -0.006 17.375", "Si 7.406 0.008 7.928", "Si 0.055 1.934 9.212", "Si 1.974 5.779 10.572", "Si 1.934 0.003 11.931", "Si 3.858 3.849 13.292", "Si 3.858 5.773 14.653", "Si 5.781 1.920 16.014", "Si 5.778 3.843 17.375", "H 2.082 3.857 7.731", "H 4.118 3.859 6.554", "H 2.084 0.009 7.720", "H 4.127 0.008 6.555", "H 0.279 3.859 6.555", "H 5.935 3.858 7.718", "H 5.932 0.008 7.730", "H 0.270 0.008 6.554", "Si 3.852 3.840 18.736", "Si 3.849 5.763 20.096", "Si 5.774 1.910 21.458", "Si 5.771 3.835 22.816", "Si -0.006 -0.020 24.180", "Si -0.012 1.904 25.540", "Si 1.916 5.749 26.902", "Si 1.916 -0.018 28.250", "Si 3.829 3.818 29.624", "Si 3.852 -0.010 18.736", "Si 3.849 1.914 20.097", "Si 5.774 5.760 21.455", "Si 5.771 -0.017 22.818", "Si -0.007 3.831 24.180", "Si -0.009 5.754 25.542", "Si 1.917 1.903 26.889", "Si 1.911 3.818 28.258", "Si 3.827 -0.026 29.624", "Si 0.003 3.840 18.736", "Si 0.001 5.763 20.096", "Si 1.924 1.910 21.459", "Si 1.921 3.834 22.821", "Si 3.847 -0.020 24.181", "Si 3.847 1.905 25.539", "Si 5.767 5.750 26.907", "Si 5.764 7.672 28.273", "Si -0.007 3.815 29.630", "Si 0.004 -0.010 18.735", "Si 0.001 1.913 20.097", "Si 1.924 5.760 21.459", "Si 1.921 -0.016 22.821", "Si 3.848 3.831 24.179", "Si 3.844 5.753 25.544", "Si 5.766 1.900 26.910", "Si 5.764 3.826 28.272", "Si 0.002 -0.023 29.619", "Si 3.811 5.744 30.979", "Si 5.752 1.879 32.356", "Si 5.771 3.860 33.642", "Si -0.050 -0.066 35.063", "Si 7.326 1.877 36.425", "Si 3.832 1.895 30.990", "Si 5.764 5.753 32.278", "Si 5.734 7.621 33.694", "Si 7.637 3.797 35.071", "Si -0.100 5.706 36.455", "Ni 5.681 1.583 38.112", "Ni 5.637 5.410 40.025", "Ni 7.032 3.015 39.950", "Ni 7.147 6.694 38.502", "Si 4.928 7.111 38.454", "Si 7.269 0.764 39.882", "Si 0.277 5.173 39.978", "Si 5.418 3.806 38.395", "Ni 5.702 1.512 41.608", "Ni 5.640 5.421 43.185", "Ni 7.076 2.992 43.211", "Ni 7.132 6.821 41.550", "Si 4.858 7.052 41.597", "Si 7.318 0.708 43.200", "Si 0.195 5.181 43.204", "Si 5.443 3.781 41.588", "B 5.737 5.512 37.415", "Si 7.684 1.889 30.997", "Si 1.907 5.732 32.388", "Si 1.903 -0.020 33.738", "Si 3.895 3.851 35.037", "Si 3.740 5.684 36.553", "Si 0.013 5.751 30.974", "Si 1.912 1.888 32.359", "Si 1.910 3.788 33.754", "Si 3.832 7.601 35.107", "Si 4.133 1.909 36.368", "Ni 1.892 5.310 38.133", "Ni 1.807 1.544 39.970", "Ni 3.238 6.858 39.968", "Ni 3.306 2.907 38.417", "Si 1.031 3.264 38.499", "Si 3.426 4.597 39.915", "Si 4.123 1.357 39.933", "Si 1.561 7.470 38.486", "Ni 1.849 5.358 41.635", "Ni 1.796 1.572 43.189", "Ni 3.235 6.845 43.209", "Ni 3.267 2.956 41.555", "Si 0.992 3.174 41.581", "Si 3.471 4.550 43.202", "Si 4.061 1.335 43.205", "Si 1.616 7.640 41.584", "Si 1.909 1.546 37.117", "Ni 1.836 5.372 44.788", "Ni 1.795 1.561 46.455", "Ni 3.223 6.840 46.420", "Ni 3.271 2.945 44.833", "Si 1.004 3.179 44.825", "Si 3.461 4.572 46.431", "Si 4.072 1.323 46.431", "Si 1.603 7.654 44.817", "Ni 1.843 5.356 48.047", "Ni 1.795 1.556 49.635", "Ni 3.223 6.835 49.647", "Ni 3.275 2.946 48.048", "Si 0.996 3.189 48.042", "Si 3.463 4.564 49.681", "Si 4.066 1.316 49.679", "Si 1.602 7.624 48.043", "Ni 1.846 5.352 51.273", "Ni 1.801 1.547 52.890", "Ni 3.231 6.826 52.890", "Ni 3.276 2.932 51.273", "Si 1.002 3.167 51.273", "Si 3.466 4.553 52.890", "Si 4.075 1.312 52.890", "Si 1.611 7.626 51.273", "Ni 5.690 1.522 44.811", "Ni 5.647 5.409 46.454", "Ni 7.073 2.993 46.430", "Ni 7.120 6.797 44.830", "Si 4.857 7.031 44.824", "Si 7.314 0.722 46.435", "Si 0.227 5.175 46.424", "Si 5.454 3.802 44.822", "Ni 5.691 1.505 48.048", "Ni 5.644 5.406 49.635", "Ni 7.074 2.985 49.644", "Ni 7.126 6.794 48.046", "Si 4.843 7.035 48.040", "Si 7.312 0.713 49.680", "Si 0.217 5.167 49.679", "Si 5.450 3.776 48.044", "Ni 5.695 1.502 51.273", "Ni 5.651 5.397 52.890", "Ni 7.080 2.977 52.890", "Ni 7.125 6.782 51.273", "Si 4.851 7.017 51.273", "Si 7.315 0.703 52.890", "Si 0.225 5.162 52.890", "Si 5.460 3.776 51.273"]}, "notes_on_the_results": {"warnings": ["On some of the other sites r²SCAN's Fermi level reaches a band edge, which limits their shifts."]}, "run_times": ["r²SCAN relaxation in our DFT code, 37 runs (178 to 356 atoms): 211 to 872 s each on 16 vCPUs (AMD EPYC, Intel Xeon).", "search of the dopant's sites with the learned potential PET-MAD (178 atoms): 686 s on 16 vCPUs (Intel Xeon).", "r²SCAN single point in our DFT code, 24 runs (2 to 178 atoms): 3 to 763 s each on 16 vCPUs (AMD EPYC).", "HSE06 single point in our DFT code, 5 runs (178 atoms): 391 to 1,447 s each on 60 vCPUs (AMD EPYC, Intel Xeon).", "HSE06 single point in our DFT code, 5 runs (178 atoms): 417 to 481 s each on 32 vCPUs (AMD EPYC).", "r²SCAN single point in our DFT code, 4 runs (356 atoms): 265 to 385 s each on 32 vCPUs (AMD EPYC).", "r²SCAN band edges of a bulk crystal in our DFT code, 2 runs (2 atoms): 5 s each on 16 vCPUs (AMD EPYC).", "HSE06 band edges of a bulk crystal in our DFT code (2 atoms): 7 s on 16 vCPUs (AMD EPYC)."]}